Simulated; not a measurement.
{"formula": "MoS2", "space_group": "P6_3/mmc", "property": "relaxed structure and formation energy", "method": {"name": "r²SCAN+rVV10", "program": "dft", "known_error": "On layered crystals in our tests, it missed measured formation enthalpies by 0.08 eV per atom and volumes by 1.9% on average. Its competing phases and elements may have used any of our builds. Put on one zero, their energies agreed within 0.13 meV per atom in nine of ten, but about one magnetic run in fifty ended in another state."}, "notes": ["A learned potential took the relaxation's first steps, and DFT finished it. No distortion of lower symmetry was looked for, except any that an order of spins or orbitals brings, so the crystal may be unstable against one.", "The hull is built from a list of measured and predicted phases of these elements, in the same method. Most of those were relaxed by a learned potential and then loosely by DFT, which in a few left the potential's cell as it was.", "In our tests the cohesive energies of 22 transition metals missed by 0.4 eV per atom on average, and a compound carries its elements' errors in proportion.", "A crystal with this formula and space group has been made, but this one began from another, predicted structure, and needn't have the same arrangement of atoms.", "The formation energy is relative to bcc Mo and orthorhombic S₈.", "The gap in r²SCAN+rVV10 is typically 20 to 30% too narrow, by our tests."], "values": {"formation_energy_eV_per_atom": -0.968, "energy_above_hull_meV_per_atom": 24, "cohesive_energy_eV_per_atom": 5.02, "band_gap_eV": 1.33, "gap_is_direct": false, "least_direct_gap_eV": 1.81, "density_g_per_cm3": 4.5, "volume_Å3_per_atom": 19.69, "magnetic_order": "none", "dimensions_of_bonding": 2, "is_polar": false, "nearest_neighbours_Å": {"Mo–S": 2.4}, "neighbours": {"Mo": "6 S at 2.40 Å and 6 Mo at 3.17 Å [MoS₆ trigonal prism]", "S": "3 Mo at 2.40 Å"}, "lowest_mixture_of_other_formulas": [{"formula": "Mo5S8", "space_group": "C2/m", "share_of_atoms": 0.867, "formation_energy_eV_per_atom": -0.846, "structure_is_by_analogy": true}, {"formula": "S", "share_of_atoms": 0.133}], "energy_above_that_mixture_meV_per_atom": -234}, "measured": ["Measured: cohesive energy 5.18 eV per atom.", "Measured: cohesive energy 5.13 eV per atom (heats of formation).", "Measured: cohesive energy 1488.1 kJ/mol (molybdenite-2H, 298 K, enthalpy of atomisation from thermochemical data).", "Measured: density 4.92 g/cm³ (molybdenite).", "Measured: density 5.06 g/cm³ (hexagonal, molybdenite, 288 K).", "Measured: density 5.06 g/cm³ (molybdenite).", "Measured: formation enthalpy -64.96 kcal/mol.", "Measured: formation enthalpy -276 kJ/mol.", "Measured: formation enthalpy -271.8 kJ/mol (molybdenite, 298.15 K).", "Measured: volume 17.73 Å³/atom (diffraction)."], "structure": {"cell": {"a": 3.171, "c": 13.567}, "sites": [["Mo", "2c", "1/3", "2/3", 0.25], ["S", "4e", 0, 0, 0.1353]], "relaxed_in": "r²SCAN+rVV10", "before_relaxation": {"source": "a calculated one from the Alexandria database", "space_group": "P6_3/mmc", "cell": {"a": 3.189, "c": 14.646}, "sites": [["Mo", "2c", "1/3", "2/3", 0.25], ["S", "4e", 0, 0, 0.1431]]}}, "notes_on_the_results": {"notes": ["Through its 6 S, Mo shares edges with 6 Mo.", "The strongest bonds, judged by their lengths, form layers, and the shortest contact between those is S–S at 3.67 Å.", "The crystal lies 24 meV per atom above another structure of this formula, a measured one (COD 1531960) in space group P6_3/mmc too but with its atoms arranged differently. That structure has a formation energy of −0.991 eV per atom and 18.1 Å³ per atom, and is listed with 6 atoms in its primitive cell. On its own mesh of k-points, that structure's gap is 1.0 eV in r²SCAN+rVV10.", "No moments survive from a start with parallel spins.", "The band gap is indirect, from Γ to H. The least direct gap lies at H."]}, "run_times": {"relaxation_and_ground_state": ["The learned potential PET-MAD, first guess at the structure, which DFT may not use (6 atoms): 13 s on 4 vCPUs (AMD EPYC).", "r²SCAN+rVV10 single point (6 atoms, 98 k-points, spin-polarised): 7 s on 4 vCPUs (AMD EPYC).", "r²SCAN+rVV10 relaxation, 3 runs (6 atoms): from 4 s (98 k-points, 2 steps) to 8 s (98 k-points, 7 steps) on 4 vCPUs (AMD EPYC), summing to 19 s.", "r²SCAN+rVV10 single point with band energies, 3 runs (6 atoms, 98 k-points): from 5 s (bands at 16 k-points) to 8 s (bands at 67 k-points) on 4 vCPUs (AMD EPYC), summing to 19 s.", "Together these used 3.9 vCPU-minutes."]}}